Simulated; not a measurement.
{"series": "Re in place of Co at the dislocations of Co", "what_changes": "the dislocation", "about": "These values are gathered from the members' own records, and the series may have further members that aren't given here. A pair of members is compared in the methods that have both. The methods disagree on it if two put it in opposite orders, each by more than any stated margin, and it's otherwise too close to tell if one is within that margin. Signs are counted likewise. A percentage is null where the mean size is within the margin. Agreement between methods doesn't show that they're right.", "quantities": [{"quantity": "the binding energy at the best place found, in eV (positive for attraction)", "methods_and_checks": ["Plane-wave PAW DFT, on periodic arrays of dislocations 1 to 4 nm apart. PBEsol relaxed the structures, or RPBE those of Fe, Co and Ni, and the other methods are single points. This kind of calculation narrowly missed its check against measurements. r²SCAN gave 9 of 13 bindings within a factor of 1.5 (median error 18%), while H in Al, N in Fe, O in Ta and Ag in Al were 36 to 70% too weak. Differences between like cases had 13 of 16 signs right, but a median error of 53%, where 50% was allowed. That covers only the hosts Al, Fe, Ni, Cu, Ag, Ta and W."], "members": [{"member": "basal ⟨a⟩ edge dislocation", "note": "Its record lists doubts.", "RPBE": 0.07}, {"member": "prismatic ⟨a⟩ edge dislocation", "note": "Its record lists doubts.", "RPBE": 0.13}]}]}